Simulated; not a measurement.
{"formula": "Ni3S2", "space_group": "R32", "property": "electron–phonon coupling and superconductivity", "method": {"name": "Harmonic phonons and their coupling to the electrons by linear response in r²SCAN, without spin–orbit coupling, and then the isotropic Eliashberg equations, with an assumed μ* of 0.13, the conventional value (arXiv:cond-mat/9604124), which we take at the phonons' root mean square energy", "program": "dft", "known_error": "In our tests on 39 superconductors it gave 0.3 to 5.5 times the measured transition temperature, and typically 1.3 times, on 20 its λ was typically 1.5 times the value inferred from experiment, and a few metals that hardly superconduct, or don't, got transitions of up to 12 K."}, "notes": ["The mesh of phonons stands for a supercell 12 Å wide. The electrons' smearing of 0.4 eV, with which the phonons were calculated, can hide a weak charge-density wave. For the sums over the Fermi surface, the phonons and their coupling were interpolated onto a much denser mesh.", "A transition temperature of zero means that none was found down to 0.1 K."], "caution": "Some of these results are doubtful; see the notes after them.", "structure": {"cell": {"a": 5.676, "c": 7.06}, "sites": [["Ni", "9d", 0.7449, 0, 0], ["S", "6c", 0, 0, 0.2455]], "relaxed_in": "r²SCAN", "starting_structure": "a measured one from the Crystallography Open Database"}, "values": {"electron_phonon_coupling_lambda": 0.17, "lambda_by_the_element_that_moves": {"Ni": 0.1, "S": 0.06}, "three_lowest_branches_share_of_lambda_percent": 23, "most_strongly_coupled_share_of_the_zone_that_gives_half_of_lambda_percent": 42, "superconducting_temperature_K": 0.0, "superconducting_temperature_at_other_mu_star_K": {"0.10": 0, "0.16": 0}, "superconducting_temperature_anisotropic_K": 0.0, "sommerfeld_coefficient_with_phonon_enhancement_mJ_per_K2_per_mol_of_formula_units": 5.6, "states_of_both_spins_at_fermi_level_per_eV_per_atom": 0.41, "plasma_energy_eV": 3.2, "root_mean_square_fermi_speed_1e6_m_per_s": 0.35, "coupling_weighted_logarithmic_mean_phonon_energy_meV": 26, "coupling_weighted_root_mean_square_phonon_energy_meV": 30, "lambda_times_mean_square_phonon_energy_meV2": 150, "phonon_energy_below_which_half_of_lambda_lies_meV": 27, "highest_phonon_energy_meV": 46}, "measured": ["The measured Sommerfeld coefficient is 8.1 mJ/K² per mole of formula units, at low temperatures, by heat-pulse calorimetry (Metcalf et al., Physical Review B, 1994).", "A measured coefficient includes the enhancement of the electrons' mass by phonons and by spin fluctuations.", "Measured: Sommerfeld coefficient 1.62 mJ/(K² mol of atoms) (at low temperatures, by heat-pulse calorimetry)."], "ground_state": {"method": "r²SCAN", "program": "dft", "energy_above_hull_meV_per_atom": 0, "magnetic_order": "none"}, "notes_on_the_results": {"notes": ["With an eighth of the points on the mesh for the Fermi surface, λ comes out 3% higher. The full mesh's density of states is within 3% of the converged one. The phonons' own mesh wasn't refined. The phonons were calculated directly at none of the wavevectors that would double the primitive cell, so an instability there could be missed."]}, "run_times": {"this_property": ["r²SCAN single point, 2 runs (5 atoms): 7 s (128 k-points) and 13 s (1,372 k-points) on 4 vCPUs (AMD EPYC).", "r²SCAN relaxation (5 atoms, 9×9×9 k-mesh, 2 steps): 12 s on 4 vCPUs (AMD EPYC).", "r²SCAN DFPT electron–phonon coupling with its ground state, Boltzmann resistivity and Eliashberg equations (5 atoms, 9×9×9 k-mesh, 3×3×3 q-mesh, 20×20×20 fine k- and q-mesh): 28 min on 60 vCPUs (AMD EPYC).", "Together these used 28 vCPU-hours."]}}